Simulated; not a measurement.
{"formula": "Co2AuAl3", "space_group": "P4/mmm", "property": "Mössbauer parameters", "of": {"nucleus": "197Au"}, "method": {"name": "r²SCAN", "program": "dft", "known_error": "Those of linear gold(I) were 11 to 38% too small, and those of square-planar gold(III) up to 1.9 mm/s off, most of all where the measured one is near zero. These runs use the DFT code's usual PAW data, as the ground state did."}, "notes": ["The hyperfine field rests on the calculated magnetic order, leaves out its orbital and dipolar parts, which can be as large, and isn't given as a value. It has hardly been tested at this nucleus, and may be several times off.", "Spin–orbit coupling is left out, which can move the gradients at and beside Au. In our tests it moved some heavy elements' by next to nothing, and Bi's in Bi₂Se₃ by over half.", "The gradients are those of the magnetic state, whose order, uneven filling of the orbitals or slight distortion can give a site a gradient or an asymmetry that the structure's symmetry forbids.", "The line was fitted to shifts from −1.47 to +2.45 mm/s, so one outside that range may be further off.", "The remaining notes are on the crystal's structure and ground state.", "r²SCAN puts the magnetic metals Cr, Fe and Co too low in energy beside many of their compounds, so one that has been made can seem unstable, most of all where that element is among its competing phases.", "r²SCAN can give a metal moments that are too large, or that the real one lacks, and can choose the wrong order."], "caution": "The crystal's structure or ground state is in some doubt; see the notes after the results.", "structure": {"cell": {"a": 2.955, "c": 8.929}, "sites": [["Co", "2g", 0, 0, 0.3399], ["Au", "1a", 0, 0, 0], ["Al", "1d", 0.5, 0.5, 0.5], ["Al", "2h", 0.5, 0.5, 0.1982]], "relaxed_in": "r²SCAN", "starting_structure": "a calculated one from the Alexandria database"}, "values": {"sites": {"Au": {"isomer_shift_mm_per_s": null, "quadrupole_splitting_mm_per_s": -0.95, "Vzz_1e21_V_per_m2": -8.94, "asymmetry": 0, "Vzz_axis": "along c (towards a neighbouring Co)", "contact_hyperfine_field_T": null}}}, "ground_state": {"method": "r²SCAN", "program": "dft", "energy_above_hull_meV_per_atom": 51, "magnetic_order": "ferromagnetic", "kind_of_order_is_decided_in_this_method": false}, "notes_on_the_results": {"notes": ["The parameters are for atoms at rest. Velocities are for the γ ray of 77.3 keV. The splitting has the sign of eQVzz, for the ground level's tabulated quadrupole moment Q of +547 mb (Stone, IAEA, INDC(NDS)-0833, 2021).", "At Au the isomer shift comes out as +3.05 mm/s.", "At Au the calculation gives a contact hyperfine field of −11.6 T, counted as positive along the crystal's net spin moment.", "By Löwdin's projections in the DFT code, Au's d orbitals hold 9.59 electrons, and dxy + dx²−y² − (dxz + dyz)/2 − dz² is +0.04, with z along the axis of Vzz. These counts move charge from anions to cations, so they compare only between sites with like neighbours, and to about 0.03 electron. A positive imbalance makes Vzz more positive, but uneven p orbitals, which aren't counted, often outweigh it.", "The isomer shift is against a source in Pt, from the density at the nucleus by a straight line that is fitted to the measured shifts of 12 sites. It misses those by nearly a fifth of their range, so the shift isn't given as a value.", "The remaining notes are on the crystal's structure and ground state.", "The magnetic order is undecided, since the lowest states are too close to rank with confidence."]}, "run_times": {"this_property": ["r²SCAN single point with electric field gradients (6 atoms, 5,120 k-points, spin-polarised): 3.9 min on 4 vCPUs (Intel Xeon).", "r²SCAN single point with electric field gradients on a coarser k-mesh as a check (6 atoms, 2,250 k-points, spin-polarised): 2.5 min on 4 vCPUs (Intel Xeon).", "r²SCAN single point (6 atoms, 1,152 k-points, spin-polarised): 54 s on 4 vCPUs (AMD EPYC).", "Together these used 29 vCPU-minutes."]}}